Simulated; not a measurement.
{"formula": "Ba2EuReO6", "space_group": "Fm-3m", "property": "magnetic moments under pressure", "method": {"name": "r²SCAN, from cells of slightly less and more volume with the shape and atoms relaxed, at 0 K", "program": "dft", "known_error": "In our tests of r²SCAN on three strongly magnetic metals, the net moment's fall with pressure was within 12% of the measured one in two of them, but three times too small in YFe₂, and in 29 crystals whose d ln m/d ln V was 1 or more, another meta-GGA found no magnetic order in half, and typically differed by a factor of two in the rest."}, "notes": ["The values leave out spin–orbit coupling.", "The remaining notes are on the crystal's structure and ground state.", "r²SCAN puts Eu's filled 4f levels too high, which narrows the gap of a compound of divalent Eu or closes it, and its volume can be 5% too small. It also binds trivalent Eu too weakly, by about 0.6 eV for each Eu atom beyond its usual error, in our test against measurement.", "Without a U, r²SCAN can turn an insulating oxide or halide with moments into a metal.", "The magnetic orders were compared without spin–orbit coupling, which is strong on Re, and can change which is lowest.", "r²SCAN can give a metal moments that are too large, or that the real one lacks, and can choose the wrong order."], "caution": "The crystal's structure or ground state is in some doubt; see the notes after the results.", "structure": {"cell": {"a": 8.503}, "sites": [["Ba", "8c", 0.25, 0.25, 0.25], ["Eu", "4a", 0, 0, 0], ["Re", "4b", 0.5, 0.5, 0.5], ["O", "24e", 0.2724, 0, 0]], "relaxed_in": "r²SCAN", "starting_structure": "a calculated one from the Materials Project"}, "values": {"log_moment_slope_with_log_volume": 0.03, "hydrostatic_bulk_modulus_GPa": 131}, "ground_state": {"method": "r²SCAN", "program": "dft", "energy_above_hull_meV_per_atom": 0, "magnetic_order": "ferromagnetic"}, "notes_on_the_results": {"notes": ["With 2% less and more volume (steps of 0.02 in ln V), and the shape and atoms relaxed, in the same magnetic order, the pressure changes by +2.74 and −2.48 GPa, which is a bulk modulus of 131 GPa.", "The integral of the spin density's size, which is 0.81 μB per atom, changes by −0.05% when squeezed and by +0.05% when stretched, so d ln m/d ln V is 0.03. The net moment doesn't change.", "The remaining notes are on the crystal's structure and ground state.", "Its Eu has a moment of about 6 μB, which marks it as trivalent, or nearly so. The real trivalent ion has no moment in its ground state, since its orbital moment, which is left out here, cancels its spin. r²SCAN also puts its one empty majority-spin 4f level at or just above the Fermi level, which closes any real gap or makes it far too narrow.", "The Re ions lie on a symmetry axis and, by a rough count from the net moment, may have their d level partly filled. Uniform strains that split it led to no clearly lower state, but no run started from a Jahn–Teller distortion that alternates from ion to ion. So r²SCAN could have missed a gap that needs such a distortion, or an order of the orbitals or charges."]}, "run_times": {"this_property": ["r²SCAN relaxation in a fixed cell, 3 runs (10 atoms, 8×8×8 k-mesh, spin-polarised): from 12 s (1 step) to 20 s (3 steps) on 16 vCPUs (AMD EPYC), summing to 49 s."]}}